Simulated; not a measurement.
{"material": "amorphous Ga₅₁Ge₂₉W₂₀ oxide", "nominal_atomic_percent": {"Ga": 17.32, "Ge": 9.85, "O": 66.04, "W": 6.79}, "how_its_cells_were_made": "The learned potential PET-MAD-S 1.6 cooled 6 melts of about 102 atoms (starting temperature 3200 to 3600 K) at 71 to 79 K/ps, with its pressure corrected to DFT's, to 45% of their starting temperature, and then to 300 K in a few ps. VASP, in r²SCAN+rVV10 without spin, then relaxed each glass's atoms and volume at 0 K. Springs kept the hot anions from pairing. So fast a quench leaves more disorder than a real glass has, and the composition may really crystallise or unmix.", "cell": "Number 4 of 6. One cell's values scatter about the glass's.", "atoms_in_the_cell": {"Ga": 16, "Ge": 10, "O": 65, "W": 7}, "structure": {"method": "A learned potential's quench, last relaxed in r²SCAN+rVV10 by our DFT code.", "cubic_cell_side_angstrom": 11.068, "positions_angstrom": {"Ga": [[10.39, 3.86, 0.75], [0.3, 8.23, 7.91], [10.18, 1.84, 4.54], [9.07, 4.85, 4.42], [0.26, 0.07, 6.93], [6.97, 4.43, 6.97], [4.67, 1.66, 5.46], [6.96, 2.97, 3.54], [2.18, 4.32, 10.73], [7.91, 6.94, 8.64], [5.03, 9.93, 2.07], [11.04, 2.94, 8.8], [5.69, 7.31, 0.12], [7.89, 3.79, 9.92], [3.68, 7.44, 3.59], [7.07, 9.59, 10.37]], "Ge": [[1.91, 0.86, 4.31], [4.82, 10.78, 8.04], [8.43, 9.65, 7.02], [10.34, 5.72, 7.15], [9.43, 7.69, 2.46], [6.14, 5.98, 4.39], [10.0, 8.81, 10.79], [7.24, 9.27, 4.05], [8.57, 1.66, 7.46], [4.85, 4.7, 1.67]], "O": [[1.69, 5.94, 10.07], [7.61, 2.78, 6.63], [1.29, 10.05, 8.15], [0.72, 1.31, 8.38], [7.52, 1.65, 2.33], [8.78, 4.35, 0.28], [7.99, 0.08, 7.87], [1.24, 10.81, 5.45], [1.6, 0.3, 2.56], [0.46, 4.95, 1.73], [9.53, 7.48, 0.73], [3.7, 8.8, 2.49], [8.85, 9.51, 9.76], [3.23, 4.4, 1.12], [7.45, 0.21, 0.17], [3.53, 0.71, 8.94], [4.96, 0.56, 1.18], [0.1, 4.23, 7.55], [8.11, 10.02, 5.34], [7.52, 5.08, 8.64], [2.26, 7.71, 8.32], [4.77, 5.82, 3.21], [0.87, 2.27, 4.33], [1.17, 0.73, 10.98], [8.93, 3.04, 4.06], [2.87, 3.51, 9.2], [11.06, 5.0, 4.55], [3.18, 5.55, 7.07], [10.51, 2.12, 1.42], [5.07, 7.13, 8.16], [7.07, 7.66, 10.06], [6.61, 7.63, 4.12], [1.55, 7.59, 1.12], [3.97, 9.45, 7.24], [5.9, 5.61, 0.66], [9.41, 6.02, 2.97], [9.15, 2.54, 8.94], [5.7, 10.16, 9.33], [3.61, 0.86, 4.22], [0.32, 6.98, 6.54], [7.29, 4.86, 3.7], [3.24, 2.67, 6.39], [5.43, 0.74, 6.83], [5.67, 3.22, 2.03], [0.33, 8.34, 9.85], [2.53, 9.61, 10.33], [5.32, 3.8, 7.89], [5.73, 2.92, 4.82], [6.08, 8.97, 0.86], [10.2, 9.58, 7.16], [6.53, 2.68, 10.52], [10.11, 0.36, 3.3], [0.53, 3.5, 10.47], [3.91, 7.38, 10.76], [7.58, 8.2, 7.33], [11.05, 7.8, 3.22], [5.97, 5.62, 6.05], [2.23, 6.3, 3.58], [9.95, 1.3, 6.34], [10.51, 10.03, 0.93], [9.75, 6.71, 8.52], [6.03, 10.36, 3.54], [3.95, 7.51, 5.39], [8.87, 5.35, 6.18], [8.46, 9.06, 2.78]], "W": [[6.47, 1.5, 0.87], [1.94, 0.04, 9.52], [2.15, 7.62, 10.58], [3.6, 3.91, 7.61], [0.54, 6.01, 3.2], [3.73, 7.61, 7.22], [11.05, 0.47, 1.79]]}}, "density": {"method": "The volume that VASP's r²SCAN+rVV10 gave after the learned potential's quench.", "known_error": "It was 4% from the measured density (root mean square) in 45 oxide glasses and dense films.", "g_per_cm3": 5.11}, "thermal_conductivity": {"method": "Calculated by the harmonic theory of Allen and Feldman, in r²SCAN+rVV10 without spin, by our plane-wave PAW DFT code. That relaxed the cell's atoms again at its volume, to 0.003 eV/Å, and found its force constants by perturbation theory, at 500 eV and Γ. They were interpolated to 4×4×4 wavevectors, with the long-ranged forces of the Born charges. A mode's diffusivity sums its couplings to the others by the heat flux, and we gave that sum's delta function a Gaussian's standard deviation of 1.1 meV, which is four spacings of the lower half of the modes. The modes have Bose–Einstein statistics, and the structure is frozen at every temperature. Anharmonicity, the long free paths of sound waves, any electrons' heat and a film's interfaces are left out.", "known_error": "It usually reads low, and it failed its check on films. For about 55 bulk oxide glasses at room temperature, it gave a median 0.8 of the measured value, and 0.65 to 1.1 for eight in ten. About a quarter of those were measured as diffusivities, which we multiplied by our own heat capacities. For 19 oxide and nitride films the median was 0.8 too, but that range was 0.5 to 1.6, and it predicted the changes between one laboratory's films no better than assuming none. In–Zn and In–Ga–Zn oxides read 0.45 to 0.75, and no oxide of Hf or Zr could be checked. Other temperatures are nearly unchecked, and the cold values can be much lower still, as Si₃N₄'s was at 100 K.", "at_300_k_w_per_m_k": 0.587, "along_x_y_and_z_at_300_k_w_per_m_k": [0.544, 0.626, 0.59], "by_temperature_w_per_m_k": {"100 K": 0.358, "150 K": 0.454, "200 K": 0.514, "250 K": 0.556, "300 K": 0.587, "400 K": 0.628, "500 K": 0.653, "600 K": 0.669}}, "dielectric_response": {"method": "Perturbation theory in r²SCAN+rVV10 by our DFT code, on a shifted 2×2×2 mesh, with the ions' part from the harmonic modes at Γ. One soft mode can dominate that part in a cell.", "known_error": "These weren't themselves checked against measurements. In 356 oxide cells both constants were a median 2% above those of a method in VASP, whose static constant erred by about 25% against measured oxides. That one was 1.6 to 1.8 times too high for five of nine films with much La or Zr, and only 0.4 to 0.6 of the four highest measured constants, those of Nb₂O₅, SrTa₂O₆, LaLuO₃ and a bismuth borate.", "electronic_dielectric_constant": 3.31, "static_dielectric_constant": 9.68, "mean_born_charges_e": {"Ga": 3.13, "Ge": 3.43, "O": -1.83, "W": 4.97}}, "run_times": ["r²SCAN+rVV10 relaxation, perturbation theory with a field and Allen–Feldman sums in our DFT code (98 atoms): 548 s on 16 vCPUs (AMD EPYC)."]}